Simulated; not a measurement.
{"material": "amorphous SiO₂/largely crystalline HfO₂ with an oxide layer of 75% Sm and 25% Al", "family": "dipole layers between amorphous silica and largely crystalline hafnia", "design": {"dopant": "Sm", "codopant": "Al", "share": 25}, "added_cations_1e14_per_cm2": {"Al": 1.81, "Sm": 5.44}, "method": "Learned potentials made this structure. NEP89 quenched the two films, and PET-MAD relaxed them, and then, with every mass set to 25 u, melted the middle of the stack at 5000 K, held it at 3200 K for 4.5 ps, cooled it to 1400 K in 9 ps and then to 100 K, and relaxed it. r²SCAN in our DFT code at 500 eV (PAW, Γ point, dipole correction) then relaxed it for up to 12 steps, towards 0.12 eV/Å. Atoms tagged 0 stayed where the potentials put them, and those tagged 2 moved as one body. The undoped stacks' and crystalline oxides' values were calculated beforehand in our DFT code, with the same PAW files. A threshold shift is the vacuum step of a blank, which is the same stack with a layer of HfO₂, less this stack's. The learned potential is poor for open 4f shells, so it melted Y in place of Sm, and only the DFT relaxation tells the two apart. There Sm is trivalent, with its 4f electrons held in the core, so their levels are left out of the gap.", "check_against_measurements": "This method missed its check: for six elements, differences between mean shifts were 0.32 V off, where 0.25 was allowed and predicting no change gives 0.44. That supports a large change's direction, and not its size. The other quantities are unchecked. Measured with Al alone, in other stacks: +40 mV for each 10¹⁴/cm² (Suarez-Segovia et al., IEEE Electron Device Letters), and +0.12 V for 0.56 nm of its oxide (Zheng et al., IEEE Transactions on Electron Devices, 2022). No measured shift was compared for Sm.", "limits": "There is no silicon channel, gate metal or fixed charge, and the layer was put at the interface by hand. The potentials have no explicit long-range electrostatics. PET-MAD's energies favour large dipoles more than r²SCAN's do, so it probably exaggerates differences between layers. The slab's free faces can set its gap. The melt's height is fixed by an assumed volume for each oxide, which the added thickness mostly repeats.", "note": "This is one small glass. Its step scatters from glass to glass by 0.6 to 1.2 V, depending on the layer, so only the mean of many is a prediction. A state's shares are as our DFT code divides it among the atoms, and another division would give other shares.", "caution": "Some of these results are doubtful; see the notes after them.", "zero_of_the_shifts": "The blank only adds HfO₂ to HfO₂, which should shift nothing, yet its vacuum step lies 0.26 ± 0.05 V from that of the stack with no layer, for an unknown cause. So the zero of these shifts is unsure by about that much, and those from the blank were mostly more negative than the measured ones.", "threshold_shift_of_all_cells_V": {"mean": -0.41, "standard_error": 0.08, "cells": 128, "mean_from_the_stack_with_no_layer": -0.145}, "r2SCAN": {"vacuum_step_hafnia_less_silica_eV": -0.704, "slab_gap_eV": 3.994, "highest_filled_state_shares": {"O": 0.95, "Si": 0.0, "Hf": 0.04, "Sm": 0.01, "Al": 0.0}, "lowest_empty_state_shares": {"O": 0.39, "Si": 0.0, "Hf": 0.6, "Sm": 0.0, "Al": 0.0}, "threshold_shift_V": -1.086, "largest_force_left_eV_per_angstrom": 0.068, "dopants": {"Al": {"effective_coordination_number": 4.38, "oxygen_bond_angstrom": 1.821, "share_of_its_oxygens_on_Si": 0.33, "share_of_its_oxygens_on_Hf": 0.67}, "Sm": {"effective_coordination_number": 5.66, "oxygen_bond_angstrom": 2.327, "share_of_its_oxygens_on_Si": 0.26, "share_of_its_oxygens_on_Hf": 0.74}}, "Si_O_Si_bridges": 43, "oxygens_on_one_Si": 10, "O_O_bonds": 0}, "structure_from_the_learned_potentials": {"cell_angstrom": [10.5, 10.5, 29.0], "elements": "O O Si O Si O Si O O O O Si O Si O O Si O O O O O O Si O O O O Si O O O Si Si Si O O Si O O Si O Si O O Si Si O O Si O Si Si O Si Si O O O O O O O O O O O Si O O Si Si Hf O O Hf O Hf Hf O O O O O O Hf O Hf O O O O O Hf Hf O Hf Hf O O Hf Hf O O Hf Hf Hf O O Hf O Hf O O O O O O Hf Hf O O O Hf O Hf O O O O O O O O O O O O Hf O O O Hf Hf Sm Al O Sm O Sm O O Sm O O Al O O O O Sm Sm O O", "tags": "11100011000100101010111111001111011110100100110001010000101110011011010122222211221222221121222212211121121121211122221212121121112111112112112111111111111111111111", "positions_angstrom": [[7.016, 2.868, 10.648], [5.863, 5.143, 10.355], [0.64, 6.265, 10.867], [10.055, 2.446, 9.004], [4.059, 4.326, 6.054], [10.076, 6.903, 7.846], [5.882, 5.851, 11.824], [3.028, 2.753, 14.266], [9.13, 8.247, 5.967], [6.52, 6.773, 7.809], [8.006, 0.011, 5.899], [4.795, 8.441, 11.123], [5.602, 4.932, 5.988], [1.937, 6.441, 5.746], [1.273, 7.323, 9.791], [5.473, 0.71, 6.636], [2.999, 3.925, 15.414], [7.048, 4.171, 8.041], [8.362, 8.992, 12.356], [9.766, 10.467, 7.752], [9.365, 0.531, 10.317], [5.357, 8.065, 9.67], [3.318, 9.045, 11.323], [2.474, 10.072, 12.287], [4.855, 2.986, 9.164], [9.842, 6.99, 11.523], [3.003, 5.303, 5.208], [2.064, 6.485, 7.371], [7.013, 9.826, 12.846], [7.784, 3.35, 13.198], [2.092, 3.217, 9.421], [5.737, 5.02, 13.158], [3.913, 1.186, 6.48], [8.404, 7.662, 11.429], [6.248, 3.782, 9.504], [1.676, 9.181, 13.375], [1.623, 5.919, 12.058], [9.46, 9.825, 6.262], [7.301, 6.626, 11.993], [7.665, 1.368, 8.094], [1.809, 9.397, 6.004], [8.043, 7.916, 9.861], [6.841, 5.403, 6.986], [6.835, 9.361, 8.012], [5.854, 9.423, 11.783], [0.544, 3.356, 9.9], [6.793, 7.977, 8.868], [0.389, 10.054, 5.478], [3.007, 0.001, 5.771], [4.282, 1.803, 13.783], [3.948, 2.685, 5.762], [3.384, 3.001, 8.474], [1.074, 7.456, 8.207], [0.328, 6.162, 5.441], [9.141, 1.09, 8.768], [9.542, 6.713, 6.319], [2.549, 9.092, 18.444], [3.537, 4.511, 7.535], [3.508, 0.554, 13.055], [3.054, 5.352, 14.725], [0.164, 4.911, 10.052], [3.166, 1.264, 7.926], [1.465, 8.93, 7.566], [0.281, 2.67, 11.385], [4.672, 6.997, 11.931], [2.218, 7.992, 5.242], [9.955, 0.966, 12.971], [6.806, 2.418, 12.254], [8.254, 5.712, 6.206], [1.402, 0.301, 11.292], [6.946, 0.243, 7.142], [10.448, 1.009, 11.459], [9.85, 8.769, 23.355], [2.846, 2.272, 21.786], [8.095, 4.676, 23.781], [8.098, 0.862, 22.266], [9.844, 2.274, 21.783], [4.597, 0.862, 22.269], [3.18, 7.667, 19.734], [8.11, 1.0, 20.039], [2.846, 7.52, 21.769], [1.098, 9.914, 23.786], [6.452, 8.879, 17.476], [8.101, 9.918, 23.787], [9.848, 4.993, 21.967], [6.348, 8.771, 23.358], [6.346, 10.247, 21.977], [1.099, 6.108, 22.249], [3.057, 6.676, 17.784], [6.577, 1.432, 17.694], [4.594, 9.918, 23.792], [1.564, 10.068, 16.325], [9.853, 7.52, 21.767], [2.848, 3.525, 23.367], [6.347, 3.529, 23.362], [8.095, 2.232, 23.738], [2.729, 2.539, 19.669], [9.846, 3.526, 23.365], [9.849, 10.247, 21.971], [5.909, 3.841, 18.541], [2.509, 8.288, 16.514], [7.087, 5.07, 14.675], [4.599, 2.23, 23.743], [4.007, 8.278, 15.291], [4.727, 5.271, 17.759], [1.098, 0.861, 22.265], [9.819, 2.452, 19.657], [1.107, 6.695, 19.982], [1.098, 7.472, 23.725], [9.668, 7.58, 19.658], [1.098, 4.67, 23.783], [9.63, 7.026, 15.8], [9.692, 6.506, 17.749], [5.516, 6.014, 15.827], [6.348, 4.994, 21.961], [8.1, 7.478, 23.72], [6.343, 2.273, 21.782], [2.85, 4.99, 21.969], [6.333, 7.75, 19.586], [8.098, 6.111, 22.247], [10.006, 3.725, 17.887], [4.599, 4.674, 23.783], [8.017, 8.806, 19.697], [2.847, 8.769, 23.357], [1.13, 0.98, 20.152], [6.041, 8.05, 15.755], [1.093, 2.227, 23.74], [4.622, 6.272, 20.045], [7.09, 3.722, 16.108], [9.291, 9.002, 15.875], [6.35, 7.523, 21.768], [4.728, 8.852, 19.872], [0.979, 3.622, 19.998], [10.426, 1.945, 15.342], [9.952, 1.222, 17.92], [9.287, 5.135, 14.782], [4.601, 7.477, 23.72], [10.241, 9.153, 18.589], [6.432, 2.21, 19.596], [2.848, 10.245, 21.973], [8.154, 6.267, 20.088], [4.535, 1.563, 20.048], [4.598, 6.109, 22.248], [1.146, 0.021, 18.318], [8.169, 10.215, 17.999], [0.491, 2.561, 16.882], [1.945, 1.892, 17.873], [1.243, 5.104, 18.356], [7.69, 6.988, 15.145], [7.974, 4.84, 18.202], [4.306, 3.641, 16.413], [3.225, 4.244, 18.828], [9.921, 3.244, 13.734], [7.277, 0.89, 12.546], [8.134, 3.484, 19.817], [5.821, 2.489, 16.432], [6.381, 6.389, 18.119], [5.238, 1.536, 15.052], [1.597, 3.92, 16.277], [1.118, 7.33, 15.424], [0.107, 10.265, 14.724], [2.733, 6.988, 13.52], [6.574, 9.384, 14.313], [5.214, 2.454, 12.594]]}, "structure_after_r2SCAN": {"cell_angstrom": [10.5, 10.5, 29.0], "elements": "O O Si O Si O Si O O O O Si O Si O O Si O O O O O O Si O O O O Si O O O Si Si Si O O Si O O Si O Si O O Si Si O O Si O Si Si O Si Si O O O O O O O O O O O Si O O Si Si Hf O O Hf O Hf Hf O O O O O O Hf O Hf O O O O O Hf Hf O Hf Hf O O Hf Hf O O Hf Hf Hf O O Hf O Hf O O O O O O Hf Hf O O O Hf O Hf O O O O O O O O O O O O Hf O O O Hf Hf Sm Al O Sm O Sm O O Sm O O Al O O O O Sm Sm O O", "tags": "11100011000100101010111111001111011110100100110001010000101110011011010122222211221222221121222212211121121121211122221212121121112111112112112111111111111111111111", "positions_angstrom": [[7.03, 2.768, 10.57], [5.832, 5.062, 10.282], [0.576, 6.161, 10.799], [10.055, 2.446, 9.004], [4.059, 4.326, 6.054], [10.076, 6.903, 7.846], [5.848, 5.754, 11.742], [2.981, 2.62, 13.991], [9.13, 8.247, 5.967], [6.52, 6.773, 7.809], [8.006, 0.011, 5.899], [4.782, 8.376, 11.031], [5.602, 4.932, 5.988], [1.937, 6.441, 5.746], [1.236, 7.274, 9.793], [5.473, 0.71, 6.636], [2.887, 3.656, 15.256], [7.048, 4.171, 8.041], [8.349, 8.87, 12.392], [9.766, 10.467, 7.752], [9.323, 0.499, 10.284], [5.343, 8.021, 9.592], [3.312, 8.98, 11.075], [2.436, 9.926, 12.076], [4.867, 2.92, 9.104], [9.814, 6.887, 11.521], [3.003, 5.303, 5.208], [2.064, 6.485, 7.371], [6.976, 9.713, 12.831], [7.759, 3.245, 13.093], [2.102, 3.228, 9.405], [5.613, 4.896, 13.04], [3.913, 1.186, 6.48], [8.377, 7.568, 11.424], [6.255, 3.708, 9.46], [1.661, 8.955, 13.102], [1.544, 5.641, 11.936], [9.46, 9.825, 6.262], [7.269, 6.511, 11.93], [7.665, 1.368, 8.094], [1.809, 9.397, 6.004], [8.036, 7.898, 9.868], [6.841, 5.403, 6.986], [6.835, 9.361, 8.012], [5.841, 9.314, 11.745], [0.555, 3.335, 9.887], [6.793, 7.977, 8.868], [0.389, 10.054, 5.478], [3.007, 0.001, 5.771], [4.232, 1.628, 13.592], [3.948, 2.685, 5.762], [3.386, 2.991, 8.459], [1.074, 7.456, 8.207], [0.328, 6.162, 5.441], [9.141, 1.09, 8.768], [9.542, 6.713, 6.319], [2.533, 8.731, 18.289], [3.537, 4.511, 7.535], [3.462, 0.384, 12.873], [2.886, 5.165, 14.76], [0.066, 4.864, 9.934], [3.166, 1.264, 7.926], [1.465, 8.93, 7.566], [0.332, 2.602, 11.347], [4.657, 6.921, 11.818], [2.218, 7.992, 5.242], [9.996, 0.817, 12.859], [6.807, 2.287, 12.163], [8.254, 5.712, 6.206], [1.39, 0.206, 11.099], [6.946, 0.243, 7.142], [10.472, 0.944, 11.364], [9.794, 8.348, 23.201], [2.79, 1.851, 21.632], [8.039, 4.255, 23.628], [8.042, 0.44, 22.113], [9.788, 1.853, 21.629], [4.541, 0.44, 22.116], [3.114, 7.295, 19.594], [8.043, 0.611, 19.892], [2.79, 7.098, 21.616], [1.042, 9.492, 23.633], [6.275, 8.473, 17.358], [8.045, 9.497, 23.634], [9.792, 4.571, 21.813], [6.292, 8.349, 23.205], [6.29, 9.825, 21.824], [1.044, 5.686, 22.096], [2.986, 6.322, 17.626], [6.477, 1.078, 17.513], [4.538, 9.496, 23.638], [1.511, 9.725, 16.185], [9.797, 7.099, 21.613], [2.792, 3.104, 23.214], [6.291, 3.107, 23.209], [8.04, 1.811, 23.585], [2.673, 2.148, 19.535], [9.79, 3.105, 23.211], [9.793, 9.825, 21.817], [5.801, 3.414, 18.336], [2.43, 7.944, 16.382], [6.987, 4.814, 14.563], [4.543, 1.809, 23.589], [3.926, 8.016, 15.158], [4.646, 4.929, 17.663], [1.042, 0.44, 22.111], [9.746, 2.05, 19.531], [1.053, 6.324, 19.861], [1.042, 7.05, 23.572], [9.6, 7.209, 19.536], [1.042, 4.249, 23.629], [9.514, 6.751, 15.711], [9.636, 6.18, 17.623], [5.458, 5.734, 15.694], [6.292, 4.572, 21.808], [8.045, 7.056, 23.567], [6.287, 1.851, 21.629], [2.794, 4.569, 21.815], [6.27, 7.361, 19.461], [8.042, 5.689, 22.094], [9.956, 3.291, 17.746], [4.543, 4.253, 23.63], [7.953, 8.412, 19.523], [2.792, 8.347, 23.204], [1.106, 0.575, 20.008], [5.951, 7.77, 15.6], [1.038, 1.806, 23.586], [4.535, 5.871, 19.868], [6.956, 3.401, 15.934], [9.106, 8.712, 15.876], [6.294, 7.102, 21.615], [4.663, 8.455, 19.786], [0.919, 3.213, 19.883], [10.269, 1.513, 15.278], [9.934, 0.833, 17.812], [9.173, 4.854, 14.885], [4.545, 7.055, 23.567], [10.254, 8.759, 18.498], [6.365, 1.816, 19.439], [2.792, 9.823, 21.82], [8.096, 5.881, 19.952], [4.476, 1.164, 19.894], [4.542, 5.688, 22.094], [1.114, -0.358, 18.182], [8.095, 9.838, 17.768], [0.43, 2.12, 16.769], [1.91, 1.537, 17.722], [1.171, 4.729, 18.2], [7.608, 6.752, 14.922], [7.929, 4.434, 17.967], [4.168, 3.348, 16.257], [3.182, 3.853, 18.708], [10.026, 3.052, 13.769], [7.279, 0.766, 12.506], [8.056, 3.084, 19.666], [5.692, 2.197, 16.319], [6.302, 6.002, 18.006], [5.122, 1.315, 14.886], [1.429, 3.481, 15.992], [0.946, 7.175, 15.216], [-0.002, 9.851, 14.538], [2.754, 6.77, 13.361], [6.524, 9.246, 14.282], [5.202, 2.291, 12.444]]}, "notes_on_the_results": {"known_limit": "Where our DFT code holds a lanthanide's 4f shell in the core, it uses pslibrary's PAW files with an added f projector. That projector was set by agreement with VASP, so a repeat in VASP isn't wholly independent. "}, "run_times": ["melt and quench of 2 cells with the learned potential PET-MAD, 64 runs (164 atoms): 2,030 to 4,439 s each on 4 vCPUs (AMD EPYC, Intel Xeon).", "r²SCAN relaxation in our DFT code, 128 runs (164 atoms): 111 to 1,265 s each on 16 vCPUs (AMD EPYC, Intel Xeon).", "HSE06 single point in our DFT code, 4 runs (164 atoms): 467 to 897 s each on 16 vCPUs (AMD EPYC, Intel Xeon)."]}